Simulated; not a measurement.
{"formula": "AlGeS", "space_group": "R-3m", "property": "Seebeck coefficient against doping and temperature", "of": {"carriers": "holes"}, "method": {"name": "Boltzmann equation at a constant relaxation time, on HSE06's bands with spin–orbit coupling, as our own script fitted them to its levels and r²SCAN's", "program": "The DFT code and BoltzTraP2 26.3.1", "known_error": "In our tests on 16 doped crystals with gaps under 1 eV in r²SCAN, it missed 66 measured coefficients by 20 μV/K in the median, and nine in ten by under 70. Our checks add no k-points between the lines that a note describes, so a value can occasionally be off by several times what they show, above all where many bands cross near an edge, as in a supercell."}, "notes": ["Each mass is that of one parabolic band with as many holes and the same conductivity or Seebeck coefficient. Those are of the holes alone, and count the undoped crystal's own among them.", "While one sign of carrier conducts, the coefficient depends on how the relaxation time changes with energy, and not on its length. The second set of values has scattering in proportion to the density of states, which in doped crystals missed measurements by more, nearly always falling short, and sometimes had the wrong sign.", "Doping only moves the Fermi level in the static crystal's bands, which is crude at 10²¹ per cm³. Phonon drag and polarons are left out, and whether the crystal can be so doped or so heated isn't calculated."], "caution": "Some of these results are doubtful; see the notes after them.", "structure": {"cell": {"a": 3.754, "c": 32.632}, "sites": [["Al", "6c", 0, 0, 0.2442], ["Ge", "6c", 0, 0, 0.3188], ["S", "6c", 0, 0, 0.1177]], "relaxed_in": "r²SCAN+rVV10", "starting_structure": "a calculated one from the Alexandria database"}, "values": {"net_doping_per_cm3": [1e+18, 1e+19, 1e+20, 1e+21], "seebeck_coefficient_microvolt_per_K": {"300 K": [397, 201, 53, null], "600 K": [477, 284, 122, null], "900 K": [274, 341, 174, null]}, "seebeck_coefficient_with_scattering_by_density_of_states_microvolt_per_K": {"300 K": [376, 179, 20, null], "600 K": [440, 243, 71, null], "900 K": [409, 293, 120, null]}, "seebeck_coefficient_by_axis_microvolt_per_K": {"a": {"300 K": [397, 201, 53, null], "600 K": [478, 284, 122, null], "900 K": [310, 342, 174, null]}, "c": {"300 K": [null, null, null, null], "600 K": [null, null, null, null], "900 K": [-731, null, null, null]}}, "conductivity_over_relaxation_time_1e18_per_ohm_m_s": {"300 K": [0.11, 1.0, 6.7, null], "600 K": [0.083, 0.8, 6.4, null], "900 K": [0.13, 0.71, 6.3, null]}, "conductivity_over_relaxation_time_by_axis_1e18_per_ohm_m_s": {"a": {"300 K": [0.16, 1.5, 10, null], "600 K": [0.12, 1.2, 9.6, null], "900 K": [0.19, 1.1, 9.4, null]}, "c": {"300 K": [null, null, null, null], "600 K": [null, null, null, null], "900 K": [0.014, null, null, null]}}, "undoped_seebeck_coefficient_microvolt_per_K": {"600 K": 128, "900 K": 49}, "undoped_seebeck_coefficient_with_scattering_by_density_of_states_microvolt_per_K": {"600 K": 560, "900 K": 374}, "undoped_seebeck_coefficient_by_axis_microvolt_per_K": {"a": {"600 K": 215, "900 K": 109}, "c": {"600 K": -908, "900 K": -685}}, "undoped_conductivity_over_relaxation_time_1e18_per_ohm_m_s": {"600 K": 0.0053, "900 K": 0.11}, "undoped_conductivity_over_relaxation_time_by_axis_1e18_per_ohm_m_s": {"a": {"600 K": 0.0073, "900 K": 0.15}, "c": {"600 K": 0.0012, "900 K": 0.024}}, "undoped_carriers_of_each_sign_per_cm3": {"600 K": 4e+16, "900 K": 8.9e+17}, "fermi_level_below_the_valence_band_top_eV": {"300 K": [-0.07, 0.0, 0.13, null], "600 K": [-0.18, -0.06, 0.11, null], "900 K": [-0.29, -0.14, 0.08, null]}, "conductivity_mass_in_electron_masses": {"300 K": [0.27, 0.28, 0.42, null], "600 K": [0.34, 0.35, 0.44, null], "900 K": [0.4, 0.4, 0.45, null]}, "seebeck_mass_in_electron_masses": {"300 K": [0.47, 0.45, 0.39, null], "600 K": [0.45, 0.45, 0.5, null], "900 K": [0.49, 0.5, 0.55, null]}, "highest_power_factor_over_relaxation_time_1e10_W_per_m_K2_s": {"300 K": 4.4, "600 K": 13, "900 K": 24}, "doping_at_that_power_factor_per_cm3": {"300 K": 3e+20, "600 K": 3e+20, "900 K": 3e+20}, "seebeck_coefficient_at_that_power_factor_microvolt_per_K": {"300 K": 50, "600 K": 83, "900 K": 110}, "with_a_coefficient_of_at_least_100_microvolt_per_K": {"highest_power_factor_over_relaxation_time_1e10_W_per_m_K2_s": {"300 K": 4.2, "600 K": 11}, "doping_at_that_power_factor_per_cm3": {"300 K": 1e+19, "600 K": 2e+20}, "seebeck_coefficient_at_that_power_factor_microvolt_per_K": {"300 K": 176, "600 K": 100}}, "gap_of_these_bands_eV": 0.78}, "ground_state": {"method": "r²SCAN+rVV10", "program": "dft", "energy_above_hull_meV_per_atom": 66, "magnetic_order": "none"}, "notes_on_the_results": {"notes": ["The bands are r²SCAN's, corrected by a fit to HSE06's own levels at 57 k-points. Near the edges the fit misses a point that is left out of it by about 1 meV, on average.", "The bands have a gap of 0.78 eV, against a gap of 0.52 eV in r²SCAN with spin–orbit coupling.", "Within 0.3 eV of their top, the valence bands have maxima at Γ (one valley) and at the zone-boundary point k = (0, 0, 1.5) (one valley, 0.21 eV lower). Here k is in the reciprocal axes of the conventional cell. Valleys with a barrier of under 15 meV between them count as one. Where two bands cross, the interpolation can make the crossing look like a valley.", "The sums count the calculated bands' states within 1.2 eV of the band edges, with BoltzTraP2's limit on the Fermi function's argument (fd._FD_XMAX) set to 60. For the second set, our script finds the mean squared velocity at each energy in bins of 0.005 meV, on up to eight randomly shifted k-meshes.", "BoltzTraP2 interpolated the bands from 582 k-points that symmetry leaves distinct, and misses further points near the edges by about 1 meV. The crystal's lattice planes lie up to 10.9 Å apart, so each k-point near a band edge was put on a line of 12 across the zone, at right angles to those planes. As a check, the sums were repeated with lines of half as many, and with a Fourier series that is smoother from one line to the next, each time with other random shifts. That changes the given tables of Seebeck coefficients and conductivities by 5% or less, with a coefficient's size taken as at least 86 μV/K and at most 500. Any that it changes by over 5%, or doesn't give, is null, as is an axis's coefficient wherever its conductivity is. So is any mass or power factor that rests on one, or itself changes by over 10%, or whose best doping isn't settled. The values along an axis are null wherever it conducts under 2% as well as the best, since the fit's errors of a few meV can exceed the bands' own dispersion along it.", "The undoped crystal's own electrons and holes change the coefficient by 10 μV/K or more up to 10¹⁸ per cm³ at 900 K, and the second set's often at heavier doping and lower temperature too. Those values hang on the gap, and on giving electrons and holes the same relaxation time.", "The undoped values hang on the gap, and the coefficient above all on the assumption that electrons and holes have the same relaxation time. At 600 K they hold only for a perfect crystal, since a real one's defects can outnumber so few carriers. At 300 K so few carriers cross the gap that they aren't given.", "A Seebeck coefficient is also null where the Fermi level would lie over 0.5 eV beyond the gap, which wasn't calculated.", "The values without an axis are for grains of all orientations side by side. It can conduct under 5% as well along c as it does at best, so the coefficient there is of little use, and a few carriers of the other sign can set it.", "The highest power factor is sought among the dopings of 10¹⁷ to 10²¹ per cm³ that give the coefficient the carriers' own sign, and leave the Fermi level within 0.5 eV of the gap. At 300 and 600 K its coefficient is under 100 μV/K in size, so the carriers' own conduction of heat would leave a poor thermoelectric.", "The remaining notes are on the crystal's structure and ground state.", "At its size, the gap in r²SCAN+rVV10 is typically 20 to 40% too narrow, by our tests, and can be under half the real one."]}, "run_times": {"this_property": ["r²SCAN single point, 2 runs (6 atoms): 5 s (100 k-points) and 6 s (432 k-points) on 4 vCPUs (AMD EPYC).", "r²SCAN single point with band energies, 4 runs (6 atoms, 169 k-points): from 6 s (bands at 11 k-points) to 10 s (bands at 88 k-points) on 4 vCPUs (AMD EPYC), summing to 30 s.", "r²SCAN+SOC single point with band energies, 3 runs (6 atoms, 169 k-points): from 10 s (bands at 49 k-points) to 19 s (bands at 144 k-points) on 16 vCPUs (Intel Xeon), summing to 45 s.", "r²SCAN+SOC single point with band energies, 2 runs (6 atoms, 169 k-points): 18 s (bands at 10 k-points) and 21 s (bands at 9 k-points) on 4 vCPUs (Intel Xeon).", "Gaussian-process model of a hybrid's correction to the bands, 3 runs: 1 to 2 s each on 4 vCPUs (AMD EPYC), summing to 4 s.", "HSE06+SOC single point with band energies, 2 runs (6 atoms, 64 k-points, light settings): 1.9 min (bands at 20 k-points) and 2.9 min (bands at 27 k-points) on 16 vCPUs (Intel Xeon).", "r²SCAN+SOC single point with band energies, 2 runs (6 atoms, 169 k-points, bands at 154 k-points): 24 to 32 s each on 16 vCPUs (Intel Xeon).", "BoltzTraP2, band interpolation and Boltzmann transport, 3 runs (6 atoms, 5 bands): from 10 s (450 irreducible k-points) to 12 s (582 irreducible k-points) on 4 vCPUs (AMD EPYC), summing to 33 s.", "BoltzTraP2, band interpolation and search for valleys (6 atoms, 5 bands, 280 irreducible k-points): 6 s on 4 vCPUs (AMD EPYC).", "Together these used 1.9 vCPU-hours."]}}